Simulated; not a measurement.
{"formula": "VBe12", "space_group": "I4/mmm", "property": "magnetic moments under pressure", "method": {"name": "r²SCAN, from cells of slightly less and more volume with the shape and atoms relaxed, at 0 K", "program": "dft", "known_error": "In our tests of r²SCAN on three strongly magnetic metals, the net moment's fall with pressure was within 12% of the measured one in two of them, but three times too small in YFe₂, and in 29 crystals whose d ln m/d ln V was 1 or more, another meta-GGA found no magnetic order in half, and typically differed by a factor of two in the rest."}, "notes": ["The remaining notes are on the crystal's structure and ground state.", "r²SCAN can give a metal moments that are too large, or that the real one lacks, and can choose the wrong order."], "values": {"log_moment_slope_with_log_volume": 2.56, "hydrostatic_bulk_modulus_GPa": 132}, "structure": {"cell": {"a": 7.213, "c": 4.139}, "sites": [["V", "2a", 0, 0, 0], ["Be", "8f", 0.25, 0.25, 0.25], ["Be", "8i", 0.3488, 0, 0], ["Be", "8j", 0.2884, 0.5, 0]], "relaxed_in": "r²SCAN", "starting_structure": "a calculated one from the Materials Project"}, "ground_state": {"method": "r²SCAN", "program": "dft", "energy_above_hull_meV_per_atom": 0, "magnetic_order": "antiferromagnetic"}, "notes_on_the_results": {"notes": ["With 2% less and more volume (steps of 0.02 in ln V), and the shape and atoms relaxed, in the same magnetic order, the pressure changes by +2.73 and −2.54 GPa, which is a bulk modulus of 132 GPa. Each 1% of volume changes a by 0.32% and c by 0.35%.", "The integral of the spin density's size, which is 0.10 μB per atom, changes by −4.90% when squeezed and by +5.32% when stretched, so d ln m/d ln V is 2.56."]}, "run_times": {"this_property": ["r²SCAN relaxation in a fixed cell, 5 runs (26 atoms, 400 k-points, spin-polarised): from 14 s to 19 s (both of those: 3 steps) on 16 vCPUs (AMD EPYC), summing to 82 s."]}}